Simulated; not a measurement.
{"formula": "Mn2SiSe4", "space_group": "Pnma", "property": "magnetic ordering temperature, exchange couplings and magnons", "method": {"name": "r²SCAN linear response, with a classical Monte Carlo", "program": "The DFT code and UppASD 6.0.2"}, "notes": ["These values belong to the calculated collinear order, which may well not be the real one, and another order would have others.", "The spins are turned slightly, with all the electrons free to relax, and the energy is mapped on E = −Σ J e·e over pairs of unit vectors, so a positive J favours parallel spins.", "The model leaves out anisotropy, which can hold a collinear order against a small gain.", "The Curie–Weiss temperature is much rougher than an ordering temperature, and can have the wrong sign where couplings compete.", "A coupling's neighbours are the number of such pairs that an atom of its first site has, on average.", "With the same couplings, quantum spins S would have mean-field and Curie–Weiss temperatures (S + 1)/S times as large as these classical ones.", "An element's sites are numbered as they come in the structure.", "The remaining notes are on the crystal's structure and ground state.", "r²SCAN can choose the wrong magnetic order, or give one to a crystal that really has none."], "caution": "Some of these results are doubtful; see the notes after them.", "structure": {"cell": {"a": 13.281, "b": 7.755, "c": 6.238}, "sites": [["Mn", "4a", 0, 0, 0], ["Mn", "4c", 0.2313, 0.25, 0.4926], ["Si", "4c", 0.4114, 0.25, 0.9058], ["Se", "4c", 0.0696, 0.25, 0.7421], ["Se", "4c", 0.4077, 0.25, 0.2673], ["Se", "8d", 0.1679, 0.5191, 0.2493]], "relaxed_in": "r²SCAN", "starting_structure": "a calculated one from the Materials Project"}, "values": {"neel_temperature_K": null, "mean_field_temperature_K": null, "curie_weiss_temperature_K": -283, "model_keeps_the_order": false, "magnon_bandwidth_meV": null, "mean_spins_with_what_they_induce_μB": {"Mn1": 4.94, "Mn2": 4.9}, "chief_couplings": [{"pair": "Mn1–Mn1", "distance_Å": 3.88, "neighbours": 2, "spins": "parallel", "J_meV": -2.5}, {"pair": "Mn1–Mn2", "distance_Å": 4.06, "neighbours": 2, "spins": "parallel", "J_meV": -2.8}, {"pair": "Mn1–Mn2", "distance_Å": 4.76, "neighbours": 2, "spins": "opposed", "J_meV": -8.7}, {"pair": "Mn1–Mn2", "distance_Å": 4.82, "neighbours": 2, "spins": "opposed", "J_meV": -9.9}, {"pair": "Mn2–Mn2", "distance_Å": 5.0, "neighbours": 4, "spins": "opposed", "J_meV": -7.3}, {"pair": "Mn2–Mn2", "distance_Å": 7.27, "neighbours": 2, "spins": "parallel", "J_meV": -2.7}]}, "measured": ["The measured Néel temperature is 65.5 K, by magnetic susceptibility, on a polycrystal (Nhalil et al., arXiv:1905.01037, 2019).", "The measured Weiss temperature is −336 K, by magnetic susceptibility, on a polycrystal (Nhalil et al., arXiv:1905.01037, 2019).", "A measured Weiss temperature is the intercept of a fit, and depends on the range that is fitted and on the crystal field as well as on the exchange.", "Measured: Curie-Weiss temperature -336 K (by magnetic susceptibility, on a polycrystal)."], "ground_state": {"method": "r²SCAN", "program": "dft", "energy_above_hull_meV_per_atom": 7, "magnetic_order": "antiferromagnetic"}, "notes_on_the_results": {"notes": ["In this calculation it is an insulator. The moment on Se2 (0.15 μB) counts as induced, and not as a spin. Induced moments are by Hirshfeld's partitioning.", "All of one atom's couplings add up to: Mn1 +18.3, Mn2 +48.6 meV. In such a sum each counts as positive where it favours this order. The model fades them out between 7 and 14 Å, and each sum is of the faded ones, though the chief couplings are given whole. In the model, parallel spins lie 53 meV per spin above this order, with the structure held.", "Cooled in UppASD, the model ends in a spiral or canted state, 0.23 meV per spin below this order. That gain is 1.4% of the cooled state's energy. In that state the Mn1–Mn2 pairs at 4.06 Å that are parallel in this order have a mean cosine of +0.33, and the Mn2–Mn2 pairs at 5.00 Å that are opposed in this order have a mean cosine of −0.72.", "In a classical Monte Carlo (UppASD) the cooled state orders at 70 K, against 145 K in mean field. Since that state isn't the collinear order that was calculated, neither of its temperatures is given as a value. Couplings from small turns may not hold so far from the calculated order, so they suggest only that turning some spins would lower it.", "The response is on a k-mesh of 32 points, with a smearing of 0.05 eV.", "For Cr, Mn, Fe and Ni, r²SCAN's couplings are usually too strong (judging by Alaei et al., arXiv:2504.15764). Classical spins order too low, which partly hides that in the temperature.", "The remaining notes are on the crystal's structure and ground state.", "Without a U, the gap in r²SCAN of a compound with moments on an open d shell can be several times too narrow."]}, "run_times": {"this_property": ["r²SCAN single point (28 atoms, 24 k-points, spin-polarised, light settings): 14 s on 16 vCPUs (AMD EPYC).", "r²SCAN single point with exchange couplings (28 atoms, 32 k-points, spin-polarised): 7.0 min on 16 vCPUs (Intel Xeon).", "UppASD, classical Heisenberg Monte Carlo temperature scan with the model's ground state (8 spins and 576 couplings per cell, supercells of some thousands of spins): 3.6 min on 2 vCPUs (AMD EPYC).", "Together these used 2.1 vCPU-hours."]}}